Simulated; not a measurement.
{"formula": "C19H24N4O3", "space_group": "P1", "property": "Bader charges", "method": {"name": "r²SCAN+rVV10, with Bader's analysis of the density", "program": "our DFT code", "known_error": "In our tests on over 100 crystals, our DFT code's and VASP's mean charges of an element differed by 0.01 e in the median, and by about 0.3 e at most, in perchlorates, where our DFT code's match a calculation with all the electrons."}, "notes": ["Sites are numbered by element in the order of the structure's list, and are given only where an element's atoms differ by 0.05 e or more.", "A Bader charge is not an oxidation state: in a salt it's usually smaller, and in an alloy it also counts how the atoms share the space.", "Our own script averages the atoms' charges, and gives any maximum of the density on a bond between two like atoms of a non-metal or metalloid to those atoms.", "The remaining notes are on the crystal's structure and ground state.", "In a crystal of molecules, the gap in r²SCAN+rVV10 was typically 35 to 45% narrower than by G₀W₀ in our tests."], "caution": "The crystal's structure or ground state is in some doubt; see the notes after the results.", "values": {"mean_charges_e": {"C": 0.37, "H": 0.08, "O": -1.23, "N": -1.3}, "charges_of_unlike_sites_e": {"C1": 1.54, "C2": -0.05, "C3": -0.04, "C4": 0.38, "C5": 0.4, "C6": -0.02, "C7": 0.0, "C8": 0.57, "C9": 2.15, "C10": 0.47, "C11": 0.56, "C12": -0.02, "C13": -0.03, "C14": -0.02, "C15": -0.01, "C16": -0.03, "C17": -0.01, "C18": 0.56, "C19": 0.56, "H1": 0.09, "H2": 0.5, "H3": 0.03, "H4": 0.04, "H5": 0.01, "H6": 0.03, "H7": 0.02, "H8": 0.04, "H9": 0.5, "H10": 0.0, "H11": 0.1, "H12": 0.06, "H13": 0.01, "H14": 0.08, "H15": 0.03, "H16": 0.0, "H17": 0.08, "H18": 0.04, "H19": 0.02, "H20": 0.0, "H21": 0.05, "H22": 0.1, "H23": 0.03, "H24": 0.07, "O1": -1.15, "O2": -1.28, "O3": -1.25}, "mean_basin_volumes_Å3": {"C": 8.8, "H": 6.3, "O": 16.5, "N": 14.9}}, "structure": {"cell": {"a": 5.035, "b": 5.53, "c": 15.705, "alpha": 89.55, "beta": 84.02, "gamma": 86.02}, "sites": [["C", "1a", 0, 0, 0], ["C", "1a", 0.0267, 0.1552, 0.626], ["C", "1a", 0.0718, 0.169, 0.9277], ["C", "1a", 0.1766, 0.7459, 0.1122], ["C", "1a", 0.3454, 0.5062, 0.1012], ["C", "1a", 0.2984, 0.1255, 0.8701], ["C", "1a", 0.3401, 0.8642, 0.4043], ["C", "1a", 0.3507, 0.2916, 0.804], ["C", "1a", 0.4811, 0.2647, 0.2229], ["C", "1a", 0.5363, 0.0102, 0.349], ["C", "1a", 0.5849, 0.2471, 0.7394], ["C", "1a", 0.6476, 0.1993, 0.4026], ["C", "1a", 0.6444, 0.4146, 0.6744], ["C", "1a", 0.753, 0.8397, 0.3032], ["C", "1a", 0.8701, 0.3699, 0.6164], ["C", "1a", 0.9068, 0.3778, 0.9178], ["C", "1a", 0.9518, 0.5477, 0.548], ["C", "1a", 0.9527, -0.0013, 0.6924], ["C", "1a", 0.9794, 0.5362, 0.8518], ["H", "1a", 0.0734, 0.8321, 0.7027], ["H", "1a", 0.0978, 0.3143, 0.1923], ["H", "1a", 0.1396, 0.6215, 0.5606], ["H", "1a", 0.2079, 0.1132, 0.5834], ["H", "1a", 0.1694, -0.0203, 0.4322], ["H", "1a", 0.3013, 0.4154, 0.0431], ["H", "1a", 0.2673, 0.7227, 0.3665], ["H", "1a", 0.2338, 0.8422, 0.1673], ["H", "1a", 0.3968, 0.9487, 0.0186], ["H", "1a", 0.4418, 0.778, 0.4558], ["H", "1a", 0.4316, 0.9644, 0.8735], ["H", "1a", 0.5582, 0.5369, 0.0949], ["H", "1a", 0.4869, 0.3277, 0.4299], ["H", "1a", 0.5178, 0.5806, 0.6719], ["H", "1a", 0.6696, 0.733, 0.2556], ["H", "1a", 0.7393, 0.1099, 0.4557], ["H", "1a", 0.7274, 0.4161, 0.961], ["H", "1a", 0.7978, 0.2974, 0.3643], ["H", "1a", 0.8025, 0.6996, 0.5454], ["H", "1a", 0.8305, 0.7132, 0.3498], ["H", "1a", 0.9173, 0.9366, 0.2726], ["H", "1a", 0.8574, 0.7026, 0.8424], ["H", "1a", 0.9866, 0.4615, 0.4851], ["H", "1a", 0.965, 0.7132, 0.1245], ["O", "1a", 0.3692, 0.131, 0.288], ["O", "1a", 0.7194, 0.2999, 0.2102], ["O", "1a", 0.7638, 0.9651, 0.0238], ["N", "1a", 0.1951, 0.4952, 0.7957], ["N", "1a", 0.209, 0.8965, 0.0367], ["N", "1a", 0.2901, 0.3543, 0.1752], ["N", "1a", 0.7367, 0.0414, 0.7481]], "relaxed_in": "r²SCAN+rVV10", "starting_structure": "a measured one from the Crystallography Open Database"}, "ground_state": {"method": "r²SCAN+rVV10", "program": "our DFT code", "energy_above_hull_meV_per_atom": 147, "magnetic_order": "none"}, "notes_on_the_results": {"notes": ["The remaining notes are on the crystal's structure and ground state.", "The crystal's relaxation moved far from the starting structure."]}, "run_times": {"this_property": ["Our DFT code, r²SCAN+rVV10 single point with Bader charges (50 atoms, 100 k-points): 35 s on 16 vCPUs (AMD EPYC)."]}}